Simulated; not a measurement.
{"formula": "C18H18Br2N2", "space_group": "P2_1/c", "property": "point defect", "of": {"defect": "Br vacancy"}, "method": {"name": "r²SCAN+rVV10 supercell at one k-point, searched from several starting structures in PBEsol, corrected for its size, and set against HSE06's band edges", "program": "VASP 6.6.1, with our DFT code for the band edges and the permittivity, and pydefect 0.10.1 for the correction", "known_error": "Seven anion vacancies' levels were 0.6 eV from measured ones on average; formation energies were 0.5 eV off for Schottky and Frenkel pairs, nearly all in halides, and a like calculation of neutral oxygen vacancies was 0.8 eV off."}, "notes": ["Only the nearest neighbours are listed, so longer bonds may be left out.", "The remaining notes are on the crystal's structure and ground state.", "In a crystal of molecules, the gap in r²SCAN+rVV10 was typically 35 to 45% narrower than by G₀W₀ in our tests."], "caution": "Some of these results are doubtful; see the notes after them.", "values": {"stable_charges": null, "transition_levels": null, "formation_energy_with_fermi_level_at_valence_band_top_eV": null, "formation_energy_with_fermi_level_in_mid_gap_eV": null}, "structure": {"cell": {"a": 11.136, "b": 9.302, "c": 8.221, "beta": 98.41}, "sites": [["C", "4e", 0.0049, 0.1863, 0.4483], ["C", "4e", 0.0099, 0.0305, 0.2155], ["C", "4e", 0.0559, 0.6169, 0.1899], ["C", "4e", 0.1301, 0.1745, 0.4892], ["C", "4e", 0.1346, 0.0169, 0.2541], ["C", "4e", 0.1866, 0.638, 0.2363], ["C", "4e", 0.193, 0.0906, 0.3905], ["C", "4e", 0.3699, 0.6312, 0.4157], ["C", "4e", 0.433, 0.0105, 0.9675], ["H", "4e", 0.039, 0.0264, 0.8885], ["H", "4e", 0.0463, 0.7514, 0.9766], ["H", "4e", 0.1853, 0.5474, 0.6776], ["H", "4e", 0.1775, 0.2293, 0.596], ["H", "4e", 0.2353, 0.6827, 0.1406], ["H", "4e", 0.3879, 0.7073, 0.5184], ["H", "4e", 0.3868, 0.0607, 0.0617], ["H", "4e", 0.4076, 0.6782, 0.311], ["H", "4e", 0.4224, 0.0838, 0.862], ["N", "4e", 0.2401, 0.6097, 0.3803], ["Br", "4e", 0.3646, 0.0757, 0.4434]], "relaxed_in": "r²SCAN+rVV10", "starting_structure": "a measured one from the Crystallography Open Database"}, "ground_state": {"method": "r²SCAN+rVV10", "program": "our DFT code", "energy_above_hull_meV_per_atom": 255, "magnetic_order": "none"}, "notes_on_the_results": {"notes": ["Charges from +3 to −1 were calculated, in a supercell of 160 atoms whose images lie 12.4 Å apart. There, at one mean-value k-point, away from Γ, VASP relaxed eight defect structures with PBEsol, and then, with r²SCAN+rVV10, the best at each charge that the defect held. A relaxation stops, often at its first step in the second functional, once it is predicted to gain under 4 meV more in the first or 8 meV in the second, and that gain is counted. One that runs out of steps may have up to 50 meV left. The size correction (after Kumagai and Oba) uses a static permittivity taken as 2.7 to 4.0 by axis. In our DFT code's perturbation theory with r²SCAN a polar vibration is too near zero in frequency to fix the permittivity, and that vibration is taken as real and very soft.", "The band edges are HSE06's, by our DFT code, 4.2 eV apart. Aligned by the mean electrostatic potential, HSE06's valence-band top lies 0.36 eV below r²SCAN+rVV10's, and its conduction-band bottom 0.41 eV above r²SCAN+rVV10's, whose gap is 3.38 eV with the supercell's settings. Unless it is said below, a deep level stays put while those edges move, so its depth changes by that edge's shift.", "The defect's levels aren't settled, since at a charge of −1 a run didn't finish or didn't settle.", "The study goes on without counting those runs of the defect, so none of the numbers below is settled. That leaves no calculated state at a charge of −1, though one there may be stable. It may lie far lower, so any formation energy below may be far too high, and any charge beyond those that were calculated is a guess. As the Fermi level rises through the gap, the defect's charge goes from +1 to 0. (+1/0) lies 0.45 eV above the valence-band top and 3.70 eV below the conduction-band bottom. A missing state could only deepen the donor level.", "At a charge of +1, one H atom nearby moves 1.8 Å away from the site, and then has 1 N at 1.03 Å. At a charge of 0, with one unpaired electron and 70% of the atoms' spin on one C, its nearest C (at first 1.90 Å away) moves about 0.4 Å inwards.", "Formation energy, not settled: 1.16 eV with the Fermi level in mid-gap (0.71 eV at the valence-band top and 1.16 eV at the conduction-band bottom), with a chemical potential, counted from the element at 0 K, of −1.28 eV for Br, in equilibrium with elemental C, N₂ gas at 1000 K and 1 bar, solid CH₄ from the Materials Project and solid NH₄Br from the Materials Project. By these energies the crystal can't form from Br₂, H₂ and N₂ at 1000 K and 1 bar (−1.08 eV for Br, −0.71 eV for H and −1.03 eV for N), so, of the growths that its competing phases allow, the one that needs the least of those gases is taken, whether or not it is the best. Under the conditions that favour it least, it costs 0.20 eV more. These energies put the crystal 255 meV per atom above its competing phases of other formulas, so it is taken as level with them, which narrows the chemical potentials' range or fixes them.", "At a charge of +1 the defect can capture an electron from the conduction-band bottom, which frees 3.70 eV. Its luminescence isn't settled, since its levels aren't, so these numbers are only for information. The atoms then rearrange, by 4.9 amu^½ Å in mass-weighted distance, and give 2.00 eV to phonons, so the emission peaks at 1.71 eV. Of that relaxation, 0.03 eV is the correction for the cell's size, mostly for the ions' polarisation beyond it. The motion and its forces are only those within the cell. An atom moves by 1.5 Å or more, so that distance is too long if a like site lies nearer. By the forces that set off that motion, the phonons' mean energy is 43 meV, and so the Huang–Rhys factor is 47. That makes the band 0.69 eV wide at half its height in the cold, and 0.83 eV at 300 K. The two states' parabolas cross 0.36 eV up, which is the classical barrier to capture without light. Any error in HSE06's gap passes into these energies.", "At a charge of −1 at least one starting structure didn't settle, or rearranged the whole cell, and is left out."]}, "run_times": {"this_property": ["Our DFT code, r²SCAN single point, 2 runs (80 atoms): 9 s (12 k-points) and 15 s (54 k-points) on 16 vCPUs.", "Our DFT code, r²SCAN single point with band energies, 3 runs (80 atoms): from 21 s (12 k-points, bands at 20 k-points) to 30 s (12 k-points, bands at 51 k-points) on 16 vCPUs (Intel Xeon), summing to 74 s.", "Our DFT code, HSE06 single point with band energies (80 atoms, 8 k-points, bands at 1 k-point): 1.9 min on 32 vCPUs (Intel Xeon).", "Our DFT code, r²SCAN DFPT Γ-point phonons, permittivity and Born charges with their ground state (80 atoms, 12 k-points, further k-points of its own for the field's response): 5.4 min on 16 vCPUs (Intel Xeon).", "pydefect, finite-size charge corrections, 10 runs: 2 to 3 s each on 4 vCPUs, summing to 22 s.", "Its runs, timed or not, include those on the perfect crystal, and any on an element, but not those behind its hull of competing phases."]}}